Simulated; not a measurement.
{"film": "Rh", "face": "Rh(211)", "precursor": "Rh(MeCp)(chd)", "co_reactants": ["H2O"], "abbreviations": {"MeCpH": "1-methylcyclopentadiene, C6H8", "MeCp": "methylcyclopentadienyl, C6H7", "chd": "1,3-cyclohexadiene, C6H8", "C6H6": "benzene, C6H6"}, "about": "A calculated cycle of thermal atomic layer deposition (ALD), in growth on one face of the film itself, so it says nothing of nucleation on another material. Its values are calculated, and use a measurement only where they say so. The precursor and the process may never have been tried, and volatility wasn't calculated. * marks an adsorbed species, (g) a gas and (s) a solid. Formulas show which atoms are joined, and no multiple bonds.", "caveat": "In rev-vdW-DF2's tests of this slab with Cl, CO and an adatom, a finer k-mesh than the energies' moved an energy of adsorption by up to 0.02 eV (1.3%), a wider cell (where the site was the same) by 0.006 eV (0.4%), and more held layers by 0.03 eV (1.7%), where the percentages are of those energies' mean size. The clean slab has no moment in rev-vdW-DF2, but r²SCAN+rVV10 has a magnetic state that is 2 meV an atom lower, which isn't used.", "series": ["Thermal ALD on Rh(211) with H2O, in which the metal's precursor changes", "Thermal ALD on Rh(211) from Rh(MeCp)(chd), in which the co-reactant changes", "Thermal ALD from Rh(MeCp)(chd) and H2O, in which the film or its face changes"], "conditions": "Rh(MeCp)(chd) at 10 Pa for 2 s, then H2O at 100 Pa for 10 s, each followed by 5 s in vacuum.", "method": {"slab": "The slab was cut from the crystal at rev-vdW-DF2's lattice (a = 3.811 Å), and is 8.4 Å thick, with its lowest 50% of atoms held. It has (111) terraces three atoms wide, between (100) steps.", "dft": "Plane-wave PAW DFT in our DFT code. Each adsorbed fragment and each step was calculated alone on a slab about 11 to 14 Å wide. Learned potentials proposed poses and paths, and rev-vdW-DF2 gave the structures and the adsorbates' harmonic vibrations. r²SCAN+rVV10, optB88-vdW and RPBE are single points on those. optB88-vdW is close kin to rev-vdW-DF2, so their agreement shows little. RPBE has no dispersion, and can leave a molecule unbound on those structures, which acts as a false barrier to its landing, so its kinetics means little for bulky precursors.", "network": "The steps were listed by rule: the loss of each ligand, the scissions of small fragments, chosen transfers of H and of ligands, and the ways to volatile products. A step outside that list may be faster. A metal complex or silane that any of our cycles doses is taken only in the pose in which it lands, even where a step makes it on the face. Some have a form that is lower by 0.2 to about 2 eV, so such a step can be far too slow. A larger ligand breaks down only by the one or two routes that a rough search with the learned potential PET-MAD found easiest, and takes H in one order. That choice matters: for one Ru precursor, adding other cycles' carbon fragments cut the growth 7 to 600 times, and the precursor's own deposition thousands of times.", "rates": "Harmonic transition-state theory, on the adsorbates' own modes less a saddle's lowest, with those under 50 cm⁻¹ raised to that, and ideal gases with their full entropy. There's no tunnelling, and equivalent paths count once. Diffusion and a molecule's landing in its adsorbed state are assumed to have no barrier. An atom joins or leaves a solid, with no barrier, as a bare adatom. On a flat face a lone one usually lies well above the solid, so the last ligand may leave more easily at a real step or island. A metal atom can also do so with one of the face's O, as at a kink, and in a further run with one halogen. Either can give etching, which may or may not be real. Where DFT's layers of a compound film's own elements, or of Al or Zn, gather into islands, atoms also pass straight between those and the solids, which can speed etching as well as growth, though a step's values are a lone adatom's. Other atoms first have to leave theirs.", "simulation": "Our own mean-field rate equations, with 15 sites a nm² and nothing fitted to measurements, ran from the clean face for up to 100 cycles. Residues can go on building up for thousands, so even a growth that isn't marked as still changing may later fall, or stop. By-products never return, one with a metal, Si or B but no C or H leaves no faster than its vapour pressure in that functional allows (where it isn't also a reactant, and the calculated solids and 100 Pa of O2 can make it up; RPBE's is often many powers of ten above the others', and can give false etching), and the face keeps its structure. In a cycle, residues stay on top and block the face, and a solid that their chemical potentials favour is only noted. The precursor was also run by itself, on the steps that all its cycles on this face share, and once more with its metal's carbides, nitrides, oxides and phosphides free to grow and one atomic layer of the film within reach. Any carbon of its own can also become graphite, with no barrier, in a third such run, and in no other. In those three its own O, and its N except on a nitride, are crowded as its other fragments are. No other solid has a surface of its own, so the model can miss the growth of an oxide that ends a real window. The cycles ended sooner only where they repeated exactly, or were very slow to integrate. Any others are marked as still changing if their deposit varied by over 5% plus 0.005 atoms a nm² in the last 30, unless they swing. A swing's mean can depend on the time steps. Bare foreign adatoms that are under 1e-20 a site name no solid, unless the face also holds islands of them, or bare carbon chains.", "crowding": "A fragment's binding weakens as in DFT's layers of it, or of one with the same two or more atoms other than H, and steeply beyond the densest, which a small cell can make too sharp for a large ligand. Any other, and NH3, is raised by the layer's spreading pressure times its van der Waals footprint, and if it's volatile by at most its binding. Any attraction in DFT's layers is left out, unless single atoms gather into islands. A gas with a calculated vapour pressure counts as volatile above 1e-4 Pa, a sharp switch that can itself start or stop the growth. Only this cycle's own layers lend their curves, so another cycle on this face may crowd the same fragment differently. A molecule that may lie on top of the layer takes almost no room, so one that evaporates slowly can pile up past a layer. A metal complex's saddle is raised as its reactants are, and any other by the mean of its two sides. There are no hydrogen bonds between unlike species, so NH3 and H2O are hindered too much. In 5678 of our rev-vdW-DF2 calculations of a fragment or a saddle in a layer of another, made after this rule was chosen, the mean rise was 0.52 eV, and 0.80 eV by this rule, whose mean error was 0.50 eV (77% of the rises' mean size). 40% of those layers were of O, CO, Cl or F, and 75% on pure metals. A full layer can jam, since a step's products need their whole size in it, which can give a false lack of growth. Growth can be very sensitive to those sizes: making one residue 7% smaller cut one cycle's a hundredfold, and giving fragments that differ only in H their own sizes, in place of one, moved some onsets by over 200 K, in several functionals alike. The model also assumes that H crowds only H, that bare metal atoms crowd only each other, that a co-reactant's own O, N, halogen, Si, B, Al or Zn species crowd only each other (but for O beside a halide or oxide precursor), and that all the rest crowd each other. In DFT's layers those groups do crowd each other. The assumption stands in for a real layer's defects and for reactions on top of it, so the groups' amounts can add up to more than a real face holds. One further run has a single group. Where a layer was calculated in two cells, and its lone fragment binds more strongly in the wider one than in the narrower, that gain is left out, as is any smaller repulsion."}, "checks_against_measurements": ["This model missed our pass mark against published processes (70% of each outcome right, and temperatures within 50 K, better than guessing their median and 75% in order). So did an earlier version, whose cases guided its changes. It ran at its own doses, on flat faces, and is fitted to no case, but wasn't built blind to any. Growth counted, self-limited or not, at any temperature that the paper tried, unless one foreign solid stayed favoured. The figures are rev-vdW-DF2's. Its new cases are too few for a pass. Of 6 processes that grew the metal, it grew it in 3, but all of those are just old cases with one more dose. In 6 that grew an oxide or a nitride, it grew no metal, but nothing else either. For 7 precursors, its temperatures of decomposition were a mean 219 K from the published ones (42% of the absolute temperature; +162 K with its sign), or 120 K (23%; +40 K) if their carbon can become graphite, against 85 K for guessing their median. Many of the published ones are only upper bounds, and one is disputed. On the old cases, which are no test of the changes, it grew the metal in 19 of the 24 that did (RPBE in 4, and rev-vdW-DF2 in 2 if every adsorbate crowds every other), and wrongly in 3 of the 11 that didn't. It was off by 78 K (16%; +58 K) in 18 lowest reported temperatures of growth, against 47 K for guessing, and by 267 K (50%; +255 K) in 8 of decomposition, or 126 K (24%; +37 K) with graphite, against 86 K. Temperatures outside 50 to 650 °C count as those ends, and without graphite 9 of the 15 precursors didn't decompose below 650 °C. Most of the processes that grew the metal burn the ligands of Ru, Rh or Ir, and none confirms the model's growth from a chloride, or of a silicide or an aluminide.", "Against the tabulated enthalpies of 26 whole reactions of 12 precursors (halides, carbonyls and RuO₄), for each molecule of precursor, the mean absolute error was 1.57 eV (47% of the mean size) in rev-vdW-DF2, 1.59 (47%) in r²SCAN+rVV10, 1.94 (57%) in optB88-vdW and 1.76 (52%) in RPBE. Every one was too far uphill in every method, so the methods' spread doesn't show this error. VASP repeated three of them in all but RPBE, and was a further 0.05 to 0.36 eV uphill (2% to 13% of the error). In rev-vdW-DF2, 93 differences between them of over 0.3 eV (5.1 on average) were 15% off, and 95% had the right sign. So rev-vdW-DF2 missed our pass mark (0.5 eV and 15%). For 3 that burn two precursors' ligands, the mean absolute error was 5.53 eV (8.9% of the mean size) in rev-vdW-DF2, 4.46 (7.1%) in r²SCAN+rVV10, 5.67 (9.1%) in optB88-vdW and 4.88 (7.8%) in RPBE. So rev-vdW-DF2 missed our pass mark (the same).", "Against 15 barriers of small molecules on Ru, Rh, Ir and NiAl, derived from measurements (three are those of functionals that match molecular beams, one of them RPBE), the mean absolute error was 0.41 eV (46% of the mean size) in rev-vdW-DF2, 0.50 (55%) in r²SCAN+rVV10, 0.35 (39%) in optB88-vdW and 0.16 (18%) in RPBE. On average rev-vdW-DF2 put the 7 from the gas 0.56 eV (77%) too low, the 5 splittings on the surface 0.29 eV (31%) too low and the 3 recombinations 0.28 eV (22%) too high. In rev-vdW-DF2, 29 differences between them of over 0.2 eV (0.87 on average) were 58% off, and 86% had the right sign. So rev-vdW-DF2 missed our pass mark (0.2 eV and 25%, with differences under 50% off and 85% right in sign). RPBE met it. Trends between faces are barely tested. No measured case had a halogen, a precursor or a large ligand, or was on Mo or a silicide.", "Against 9 binding energies of H, O and small molecules on Ru, Rh and Ir, derived from measurements, the mean absolute error was 0.33 eV (29% of the mean size) in rev-vdW-DF2, 0.49 (43%) in r²SCAN+rVV10, 0.33 (29%) in optB88-vdW and 0.29 (25%) in RPBE. In rev-vdW-DF2, all of them were too strong. RPBE's error is mostly that of NH₃ and two alkanes, which it binds too weakly or not at all. In rev-vdW-DF2, 7 differences between them of over 0.2 eV (0.61 on average) were 25% off, and 100% had the right sign. So rev-vdW-DF2 missed our pass mark (0.2 eV and 25%, with differences under 50% off and 85% right in sign). Trends between faces are barely tested. No measured case had a halogen, a precursor or a large ligand, or was on Mo or a compound."], "this_network": {"fragments": 69, "steps": {"with a saddle": 95, "with no saddle on their lowest proposed path": 2}, "layers": 12}, "how_steps_are_given": "Each functional's list is the reaction energy and the barrier (electronic, in eV), and log10 of the rate constant per second at 200, 300 and 400 °C. All are for the bare face, and count from reactants that lie apart, so crowding changes them. A rate is the constant times each reactant's coverage, and a landing's is for one site at its dose's pressure. The bonds and the prefactor are rev-vdW-DF2's, and the prefactor goes with the electronic barrier at 300 °C. The lists of fastest steps rank only scissions, chosen transfers and desorption, and not additions or most other reverse steps, which may be faster.", "cycle": {"simulation": "rev-vdW-DF2's at 325 °C", "outcome": "growth; the deposit rises steeply with a longer dose of Rh(MeCp)(chd), to several layers", "its last cycle's balance for each Rh atom, to two figures, without traces but with side reactions, which an endless supply of gas can make huge": "Rh(MeCp)(chd)(g) + 4.1 H2O(g) → Rh(s) + 0.77 cyclo[C(CH2)CHCHCHCH](g) + 0.86 C6H6(g) + 2 CO2(g) + 0.18 CO(g) + 6.7 H2(g)", "doubt": "For its gases to leave at 325 °C, the model's crowding has to weaken their binding: cyclo[C(CH2)CHCHCHCH]'s by at least 1.4 eV. On a real face they may stay, or react in another way.", "route": "One closed route along that cycle's net flows, for one unit of Rh. Others run beside it, so its net reaction needn't be the balance. On balance this route takes up no H2O.", "net": {"reaction": "Rh(MeCp)(chd)(g) → Rh(s) + cyclo[C(CH2)CHCHCHCH](g) + C6H6(g) + 3/2 H2(g)", "electronic energy, and free energy at 200, 300 and 400 °C with each gas at 1 bar, in eV": {"rev-vdW-DF2": [1.12, -0.93, -1.29, -1.64], "r²SCAN+rVV10": [1.43, -0.63, -0.98, -1.34], "optB88-vdW": [0.95, -1.11, -1.46, -1.81], "RPBE": [0.84, -1.21, -1.56, -1.92]}, "agreement": "The functionals agree on the sign at 300 °C, where they differ by up to 0.58 eV, or 44% of its mean size.", "by_other_methods": {"about": "Enthalpy at 298 K, partly from measurement. The gases and the solid's free atoms are in each method, in Gaussians, with rev-vdW-DF2's vibrations. The atoms condense by their elements' measured enthalpies of sublimation (CRC Handbook, 2000), and a compound forms from its elements in rev-vdW-DF2. It has no spin–orbit coupling, whose lowering of a heavy atom would put deposition further downhill. No rate or simulation uses it. Against the tabulated enthalpies of 12 reductions of gaseous halides and oxides by H₂, the mean absolute error was 0.46 eV (20% of the mean size) in ωB97M-V, 0.55 (23%) in ωB97M(2) and 0.35 (15%) in CCSD(T). So ωB97M-V missed our pass mark (0.5 eV and 15%). On the 26 reactions by which the slabs' methods were checked, the mean absolute error was 0.72 eV (21% of the mean size) in ωB97M-V, 0.85 (25%) in ωB97M(2) and 0.32 (9.4%) in CCSD(T). On the 3 that burn ligands, the mean absolute error was 1.68 eV (2.7% of the mean size) in ωB97M-V, 1.68 (2.7%) in ωB97M(2) and 0.32 (2.1%) in CCSD(T) (on the 1 that gave a value). No scored case had Rh or Ir.", "enthalpy_at_25_°C_eV": {"CCSD(T)": 1.07, "ωB97M-V": 0.63, "ωB97M(2)": 1.39}}}, "doses": [{"dose": "Rh(MeCp)(chd)", "sum": "Rh(MeCp)(chd)(g) → Rh(s) + cyclo[C(CH2)CHCHCHCH](g) + C6H6(g) + 3/2 H2(g)", "steps": [{"step": "Rh(MeCp)(chd)(g) → Rh(MeCp)(chd)*", "rev-vdW-DF2": [-3.31, 0.0, 3.7, 3.7, 3.6], "r²SCAN+rVV10": [-3.96, 0.0, 3.7, 3.7, 3.6], "optB88-vdW": [-3.23, 0.0, 3.7, 3.7, 3.6], "RPBE": [0.03, 0.03, -2.2, -2.2, -2.2]}, {"step": "Rh(MeCp)(chd)* → Rh(chd)* + (MeCp)*", "note": "Its top is the highest of several saddles.", "rev-vdW-DF2": [-1.84, 0.05, 12.4, 12.4, 12.5], "r²SCAN+rVV10": [-1.82, 0.05, 12.3, 12.4, 12.5], "optB88-vdW": [-1.88, 0.04, 12.4, 12.5, 12.5], "RPBE": [-2.44, 0.02, 12.6, 12.6, 12.7], "bonds_at_the_saddle": "Rh–C 2.21 Å", "log10_prefactor": 12.8}, {"step": "Rh(chd)* → Rh(cyclo[CH2CHCHCHCHCH])* + H*", "rev-vdW-DF2": [-0.44, 0.32, 10.6, 11.0, 11.3], "r²SCAN+rVV10": [-0.55, 0.3, 10.8, 11.2, 11.5], "optB88-vdW": [-0.35, 0.41, 9.7, 10.3, 10.7], "RPBE": [-0.31, 0.42, 9.5, 10.1, 10.6], "bonds_at_the_saddle": "C–H 1.46 Å", "log10_prefactor": 13.8}, {"step": "Rh(cyclo[CH2CHCHCHCHCH])* → Rh* + cyclo[CH2CHCHCHCHCH]*", "rev-vdW-DF2": [0.07, 0.62, 6.4, 7.5, 8.3], "r²SCAN+rVV10": [0.1, 0.65, 6.0, 7.2, 8.0], "optB88-vdW": [0.05, 0.59, 6.7, 7.8, 8.5], "RPBE": [0.08, 0.61, 6.4, 7.5, 8.3], "bonds_at_the_saddle": "Rh–C 3.25 Å", "log10_prefactor": 12.9}, {"step": "cyclo[CH2CHCHCHCHCH]* → C6H6* + H*", "rev-vdW-DF2": [-0.6, 0.38, 10.1, 10.6, 11.0], "r²SCAN+rVV10": [-0.7, 0.34, 10.5, 10.9, 11.3], "optB88-vdW": [-0.55, 0.46, 9.2, 9.8, 10.3], "RPBE": [-0.49, 0.5, 8.7, 9.5, 10.1], "bonds_at_the_saddle": "C–H 1.44 Å", "log10_prefactor": 13.9}, {"step": "(MeCp)* → cyclo[C(CH2)CHCHCHCH]* + H*", "rev-vdW-DF2": [-0.31, 0.41, 9.5, 10.0, 10.4], "r²SCAN+rVV10": [-0.43, 0.33, 10.4, 10.7, 11.0], "optB88-vdW": [-0.26, 0.5, 8.5, 9.2, 9.7], "RPBE": [0.0, 0.62, 7.2, 8.1, 8.8], "bonds_at_the_saddle": "C–H 1.46 Å", "log10_prefactor": 13.6}, {"step": "cyclo[C(CH2)CHCHCHCH]* → cyclo[C(CH2)CHCHCHCH](g)", "rev-vdW-DF2": [3.72, 3.72, -20.9, -14.1, -9.3], "r²SCAN+rVV10": [4.19, 4.19, -25.9, -18.2, -12.8], "optB88-vdW": [3.58, 3.58, -19.4, -12.8, -8.3], "RPBE": [2.05, 2.05, -3.1, 0.6, 3.2], "log10_prefactor": 18.6}, {"step": "C6H6* → C6H6(g)", "rev-vdW-DF2": [2.54, 2.54, -9.5, -4.9, -1.7], "r²SCAN+rVV10": [2.94, 2.94, -13.8, -8.4, -4.6], "optB88-vdW": [2.4, 2.4, -8.0, -3.7, -0.6], "RPBE": [0.98, 0.98, 7.2, 8.9, 10.1], "log10_prefactor": 17.5}, {"step": "2 H* → H2*, with no saddle by assumption", "times": "3/2", "note": "Many starts of H2* fell apart as they relaxed on the learned potential PET-MAD, so the simulation lets it split and rejoin with no saddle, beside any path that has one. DFT didn't test that.", "reaction_energy_eV": {"rev-vdW-DF2": 0.54, "r²SCAN+rVV10": 0.6, "optB88-vdW": 0.52, "RPBE": 0.48}}, {"step": "H2* → H2(g)", "times": "3/2", "rev-vdW-DF2": [0.59, 0.59, 8.3, 9.3, 10.0], "r²SCAN+rVV10": [0.75, 0.75, 6.5, 7.8, 8.7], "optB88-vdW": [0.52, 0.52, 9.0, 9.8, 10.4], "RPBE": [0.38, 0.38, 10.5, 11.1, 11.5], "log10_prefactor": 14.4}, {"step": "Rh* → Rh(s)", "reaction_energy_eV": {"rev-vdW-DF2": -0.4, "r²SCAN+rVV10": -0.39, "optB88-vdW": -0.38, "RPBE": -0.34}}]}]}, "competing_reactions": {"fastest_steps_of_each_reactant_and_ligand": {"Rh(MeCp)(chd)*": [{"step": "Rh(MeCp)(chd)* → Rh(chd)* + (MeCp)*", "values": "as above"}, {"step": "Rh(MeCp)(chd)* → Rh(cyclo[CH2CHCHCHCHCH])(MeCp)* + H*", "note": "Its top is the highest of several saddles.", "rev-vdW-DF2": [-1.94, 0.25, 10.4, 10.9, 11.2], "r²SCAN+rVV10": [-2.05, 0.36, 9.2, 9.9, 10.4], "optB88-vdW": [-1.89, 0.22, 10.7, 11.2, 11.5], "RPBE": [-2.2, 0.0, 13.0, 13.1, 13.1], "bonds_at_the_saddle": "C–H 1.11 Å", "log10_prefactor": 13.1}, {"step": "Rh(MeCp)(chd)* → Rh(MeCp)* + chd*", "note": "Its top is the highest of several saddles.", "rev-vdW-DF2": [-1.98, 0.25, 10.3, 10.8, 11.2], "r²SCAN+rVV10": [-2.0, 0.36, 9.2, 9.9, 10.4], "optB88-vdW": [-2.03, 0.22, 10.7, 11.1, 11.4], "RPBE": [-2.69, 0.0, 13.0, 13.1, 13.1], "bonds_at_the_saddle": "Rh–C 2.13 Å", "log10_prefactor": 13.1}, {"step": "Rh(MeCp)(chd)* → Rh(MeCp)(chd)(g)", "rev-vdW-DF2": [3.31, 3.31, -16.6, -10.4, -6.1], "r²SCAN+rVV10": [3.96, 3.96, -23.6, -16.1, -10.9], "optB88-vdW": [3.23, 3.23, -15.8, -9.7, -5.5], "RPBE": [-0.03, 0.0, 13.0, 13.1, 13.1], "log10_prefactor": 18.7}], "H2O*": [{"step": "H2O* + O* → 2 OH*", "rev-vdW-DF2": [-0.6, 0.07, 11.5, 11.4, 11.3], "r²SCAN+rVV10": [-0.72, 0.03, 11.9, 11.8, 11.6], "optB88-vdW": [-0.62, 0.06, 11.6, 11.5, 11.4], "RPBE": [-0.54, 0.27, 9.4, 9.7, 9.9], "bonds_at_the_saddle": "O–H 1.30 Å, H–O 1.16 Å", "log10_prefactor": 12.0}, {"step": "H2O* → H2O(g)", "rev-vdW-DF2": [0.65, 0.65, 8.3, 9.4, 10.0], "r²SCAN+rVV10": [0.8, 0.8, 6.8, 8.1, 8.9], "optB88-vdW": [0.65, 0.65, 8.3, 9.3, 10.0], "RPBE": [0.23, 0.23, 12.8, 13.0, 13.1], "log10_prefactor": 15.1}, {"step": "H2O* → OH* + H*", "rev-vdW-DF2": [-0.49, 0.64, 7.2, 8.0, 8.6], "r²SCAN+rVV10": [-0.58, 0.65, 7.1, 8.0, 8.6], "optB88-vdW": [-0.49, 0.69, 6.6, 7.6, 8.2], "RPBE": [-0.4, 0.86, 4.8, 6.1, 6.9], "bonds_at_the_saddle": "O–H 1.38 Å", "log10_prefactor": 13.7}], "(MeCp)*": [{"step": "(MeCp)* → cyclo[C(CH2)CHCHCHCH]* + H*", "values": "as above"}], "chd*": [{"step": "chd* → cyclo[CH2CHCHCHCHCH]* + H*", "rev-vdW-DF2": [-0.32, 0.42, 9.5, 10.1, 10.5], "r²SCAN+rVV10": [-0.4, 0.4, 9.8, 10.3, 10.6], "optB88-vdW": [-0.24, 0.52, 8.5, 9.2, 9.7], "RPBE": [-0.09, 0.6, 7.6, 8.5, 9.1], "bonds_at_the_saddle": "C–H 1.46 Å", "log10_prefactor": 13.8}, {"step": "chd* → chd(g)", "rev-vdW-DF2": [2.94, 2.94, -13.0, -7.6, -3.9], "r²SCAN+rVV10": [3.33, 3.33, -17.1, -11.1, -6.8], "optB88-vdW": [2.88, 2.88, -12.4, -7.2, -3.5], "RPBE": [1.52, 1.52, 2.1, 4.8, 6.7], "log10_prefactor": 18.2}]}, "the_precursor_alone": {"about": "One dose and purge of the precursor on the clean face at 400 °C, in rev-vdW-DF2's simulation.", "gases_given_off_less_taken_up_per_nm2": {"H2(g)": 24, "Rh(MeCp)(chd)(g)": -14, "C6H6(g)": 12, "cyclo[C(CH2)CHCHCHCH](g)": 12, "chd(g)": 0.57}, "left_on_each_nm2": {"CCHCHCHC*": 3.0, "C*": 1.0, "C2*": 0.44, "CHCHC*": 0.056}, "doubt": "For its gases to leave at 400 °C, the model's crowding has to weaken their binding: cyclo[C(CH2)CHCHCHCH]'s by at least 1.1 eV. On a real face they may stay, or react in another way.", "one_of_its_routes": "Rh(MeCp)(chd)(g) → Rh(s) + cyclo[C(CH2)CHCHCHCH](g) + C6H6(g) + 3/2 H2(g)", "steps": [{"step": "Rh(MeCp)(chd)(g) → Rh(MeCp)(chd)*", "values": "as above"}, {"step": "Rh(MeCp)(chd)* → Rh(chd)* + (MeCp)*", "values": "as above"}, {"step": "Rh(chd)* → Rh(cyclo[CH2CHCHCHCHCH])* + H*", "values": "as above"}, {"step": "Rh(cyclo[CH2CHCHCHCHCH])* → Rh* + cyclo[CH2CHCHCHCHCH]*", "values": "as above"}, {"step": "cyclo[CH2CHCHCHCHCH]* → C6H6* + H*", "values": "as above"}, {"step": "(MeCp)* → cyclo[C(CH2)CHCHCHCH]* + H*", "values": "as above"}, {"step": "cyclo[C(CH2)CHCHCHCH]* → cyclo[C(CH2)CHCHCHCH](g)", "values": "as above"}, {"step": "C6H6* → C6H6(g)", "values": "as above"}, {"step": "2 H* → H2*, with no saddle by assumption", "times": "3/2", "values": "as above"}, {"step": "H2* → H2(g)", "times": "3/2", "values": "as above"}, {"step": "Rh* → Rh(s)", "values": "as above"}]}, "by_thermodynamics": {"about": "Each reactant's most favourable overall reaction by itself or with the film, whatever its rate, among the calculated solids and this network's gases, by rev-vdW-DF2's free energy at 300 °C.", "Rh(MeCp)(chd)": {"reaction": "Rh(MeCp)(chd)(g) → Rh(s) + 33/4 C(s) + 15/4 CH4(g)", "electronic energy, and free energy at 200, 300 and 400 °C with each gas at 1 bar, in eV": {"rev-vdW-DF2": [-4.95, -6.7, -7.03, -7.34], "r²SCAN+rVV10": [-5.11, -6.86, -7.19, -7.49], "optB88-vdW": [-5.15, -6.9, -7.22, -7.53], "RPBE": [-4.02, -5.77, -6.1, -6.41]}, "agreement": "The functionals agree on the sign at 300 °C, where they differ by up to 1.12 eV, or 16% of its mean size."}, "H2O": "none"}, "decomposition_in_the_gas": {"method": "Single points in Gaussian bases in our DFT code, on PBE0-D3(BJ) structures, for the single steps that a search with the learned potential OrbMol-v2 found likeliest. Saddles have transition-state theory's rates, and bonds that break without one a ceiling, from rejoining at every collision. The rates are for 10 Pa of the vapour in 100 Pa of N2, and are forward ones alone, so less is lost where the products rejoin. Surfaces, chains and routes of several steps aren't counted, and can be far faster. Against 5 measured rates of silanes' and aluminium alkyls' eliminations at high pressure, the rates were off by a mean factor of 18.1 in ωB97M-V, 19.8 in PBE0-D3(BJ) and 86.0 in r²SCAN-D4. As free-energy barriers, in ωB97M-V, 8 differences between them of over 0.2 eV (0.68 on average) were 29% off, and 100% had the right sign. So ωB97M-V missed our pass mark (tenfold, with differences under 50% off and 85% right in sign). No transition metal's rate was checked, nor the slowing at low pressure. These rates aren't in the simulation.", "Rh(MeCp)(chd)": {"fastest_at_400_°C": "Rh(MeCp)(chd) → Rh(MeCp) + chd", "doubts": ["A cyclic diene can pass its hydrogens to the metal and on to another ligand, or lose them as H2, in several steps, which the total lacks.", "Some of these results are doubtful; see the notes after them."], "log10 of a ceiling on the calculated channels' forward rate per second at 200, 300 and 400 °C": {"ωB97M-V": [-13.5, -7.5, -3.3], "PBE0-D3(BJ)": [-15.7, -9.3, -4.8], "r²SCAN-D4": [-18.0, -11.2, -6.4], "ωB97M(2)": [-20.7, -13.4, -8.3], "CCSD(T)": [-19.2, -12.2, -7.3]}, "notes_on_the_results": {"doubts": ["The fastest channel, Rh(MeCp)(chd) → Rh(MeCp) + chd, needs a change of spin, so its real rate may be lower by many powers of ten.", "ωB97M-V's energy of Rh(MeCp)(chd) → Rh(MeCp) + chd is 52 kJ/mol below CCSD(T)'s 373 (both electronic), so the main value is unsure."]}}, "H2O": {"fastest_at_400_°C": "H2O → OH + H", "log10 of a ceiling on the calculated channels' forward rate per second at 200, 300 and 400 °C": {"ωB97M-V": [-45.4, -36.0, -29.4], "PBE0-D3(BJ)": [-44.1, -35.0, -28.5], "r²SCAN-D4": [-44.1, -34.9, -28.5], "ωB97M(2)": [-45.7, -36.3, -29.6], "CCSD(T)": [-45.7, -36.3, -29.6]}}}}, "simulated_growth": {"about": "Simulated every 25 °C. Growth is the metal's atoms a nm² in the last cycle, and counts from 0.15. It's unlimited, as in chemical vapour deposition, if it's over 30 or if a dose of the precursor by itself still deposits over a quarter as much after 200 to 1,900 s of it, on the shared steps, which lack any traps or routes that this cycle's add. That deposit may then still be changing, by tenfold or more. What one reactant deposits otherwise is named at about that share, and etching is a net loss of the metal. Such rates assume an endless supply of gas. Self-limited growth needn't be saturated, since the cycle may clear the residues that stop a reactant by itself. A window is where growth is self-limited, the metal's share of the deposit is within 9 at.% of the film's, the precursor doesn't go on depositing with its residues, and no foreign solid is named. One is named only if it's favoured at the end of every dose (in unlimited growth, of the precursor's), among the elements and the incomplete set of compounds, nearly all binary, that were calculated. The face also has to hold over one atom a nm² of each of its foreign elements, even if only in whole ligands, so a solid may be favoured within a window too. Of several, the one that gains most for each of its atoms is named, though another may be more stable. Where the cycles swing, and no solid passes that test in all of them, one that passes it in over half of them is named. Wherever growth passed those tests as self-limited, up to five cycles were also run with the precursor's dose 100 times as long, and likewise with that of any co-reactant with Al or Zn. The precursor's part of a deposit is its metal, and that co-reactant's is all the rest. Unless that part was then under 4.5 atoms a nm², or under 7.5 times the usual growth, whole runs followed with the dose 10 and 100 times as long, and one that swings gives its mean. A rise from one length to the next is steep if each usual dose's length adds over 0.15 atoms a nm², and over a quarter of the usual growth. Growth doesn't count as self-limited where that part passes 45 atoms a nm² (80 for the precursor on a metal, with a co-reactant of Si or B, or with one of Al or Zn where the precursor alone deposits under 0.15) with or after a steep rise, even if it then levels off. Where the hundredfold dose gave under 45, but over 13.5 and over 22.5 times the usual growth, a dose 1,000 times as long was run too, which counts only if its own rise is steep. All those runs start from the clean face, which a longer dose can poison sooner, so a rise can be missed. The amounts are given up to 400 °C, and not for the further runs. All four functionals put every checked deposition from a halide, a carbonyl or RuO4 too far uphill, by about half of its enthalpy's mean size, so a lack of growth, or etching, may be false even where they agree.", "doubt": "In the model all sites are alike, and each fragment and top has the best place that was found, so on this face every site can act as the step's edge, and the terraces have no paths of their own. As the precursor lands, a ligand already lets go of much of its hold on the metal, so its binding includes that, and its first barriers aren't those of the whole molecule. Whether a search finds such a form is partly chance, and can make similar precursors' binding differ by over 2 eV. The precursor's carbon has no sink in the model's main runs, so any that stays shuts the face, and limits the growth by assumption. A lack of deposition by the precursor alone, or a window's upper end, is therefore no sign that it's stable. In the other limit, if its carbon can also become graphite with no barrier, which may be too easy, the precursor alone first goes on depositing at 100 °C in rev-vdW-DF2. Only bare C atoms and chains become graphite, so any other fragments can jam the face, and delay that by over 100 K. Growth counts as self-limited at 250 to 275 and 350 to 600 °C in rev-vdW-DF2; 125 and 400 to 550 °C in optB88-vdW, though it's unlimited at a lower temperature. Only thresholds tell the two apart, so it may still rise in step with the dose. Whether rev-vdW-DF2 has a window rests on which adsorbates are assumed to crowd each other.", "rev-vdW-DF2": {"outcomes": {"50 to 125 °C": "self-limited growth, with solid C favoured", "150 °C": "no growth of Rh, with solid C favoured", "175 °C": "no growth of Rh", "200 to 225 °C": "unlimited growth, with solid C favoured", "250 to 275 °C": "self-limited growth", "300 to 325 °C": "growth; the deposit rises steeply with a longer dose of Rh(MeCp)(chd), to several layers", "350 to 600 °C": "self-limited growth", "625 to 650 °C": "unlimited growth, with solid C favoured"}, "°C": [100, 150, 200, 250, 300, 350, 400], "Rh in a cycle": [0.6, 0.091, 0.28, 19, 6.8, 11, 9.4], "Rh from the precursor alone, with no sink for its carbon": [0, 0.096, 0.22, 0.2, 0.082, 0, 0], "Rh from the precursor alone, if its residues can form solids, and its carbon graphite, with no barrier": [0.34, 0.021, 0.27, 16, 22, 29, 33], "atoms a nm² in a cycle with longer doses of Rh(MeCp)(chd)": {"50 °C, where a longer dose's amounts are still changing": {"times as long": [1, 10, 100], "Rh": [0.33, 0.82, 0.4]}, "75 °C, where a longer dose's amounts are still changing": {"times as long": [1, 10, 100], "Rh": [0.43, 1.5, 1.5]}, "100 °C, where a longer dose's amounts are still changing": {"times as long": [1, 10, 100], "Rh": [0.6, 2.3, 0.28]}, "125 °C, where a longer dose's amounts are still changing": {"times as long": [1, 10, 100], "Rh": [0.45, 0.17, 0.33]}, "275 °C": {"times as long": [1, 10, 100], "Rh": [7.0, 21, 88]}, "300 °C": {"times as long": [1, 10, 100], "Rh": [6.8, 30, 99]}, "325 °C": {"times as long": [1, 10, 100], "Rh": [8.7, 39, 96]}}, "still_changing_in_the_last_cycle": "50 to 75 and 125 to 150 °C", "earlier_cycles_that_did_grow_where_the_last_doesn't,_if_ten_or_more": {"150 °C": 45, "175 °C": 34}, "C left in broken ligands by its first dose": [14, 14, 16, 16, 16, 17, 17]}, "r²SCAN+rVV10": {"outcomes": {"50 to 200 °C": "no growth of Rh, with solid C favoured", "225 to 250 °C": "no growth of Rh", "275 to 650 °C": "self-limited growth"}, "°C": [100, 150, 200, 250, 300, 350, 400], "Rh in a cycle": [0, 0.012, 0.039, 0.098, 2.8, 3.2, 2.9], "Rh from the precursor alone, with no sink for its carbon": [0, 0, 0, 0, 0, 0.028, 0.029], "Rh from the precursor alone, if its residues can form solids, and its carbon graphite, with no barrier": [0, 0.026, 0.016, 0.074, 5.8, 14, 23], "still_changing_in_the_last_cycle": "150 °C", "earlier_cycles_that_did_grow_where_the_last_doesn't,_if_ten_or_more": {"250 °C": 11}, "where_the_layer_swings_from_cycle_to_cycle_so_that_the_last_ones'_mean_is_given": "275 °C", "C left in broken ligands by its first dose": [20, 20, 20, 20, 19, 16, 16], "at_250_°C_where_the_cycles_give_no_growth": {"left_on_each_nm2": {"O*": 10, "CHCHC*": 3.9, "CCHCHCHC*": 1.2}, "most_limiting_step": "Rh(MeCp)(chd)* → Rh(cyclo[CH2CHCHCHCHCH])(MeCp)* + H*, in the dose and purge of Rh(MeCp)(chd). Its barrier on the bare face is 0.36 eV. Made ten times faster both ways, it raises the growth a few cycles later from 0.097 to 0.41, the most of 15 tried that pile up no residue. Over the last 20 of 200 more cycles the mean growth is 0.35 with that haste, and 0.077 without."}}, "optB88-vdW": {"outcomes": {"50 to 100 °C": "unlimited growth, with solid C favoured", "125 °C": "self-limited growth, with solid C favoured", "150 to 300 °C": "unlimited growth, with solid C favoured", "325 to 375 °C": "growth; the deposit rises steeply with a longer dose of Rh(MeCp)(chd), to several layers", "400 to 550 °C": "self-limited growth", "575 to 650 °C": "unlimited growth, with solid C favoured"}, "°C": [100, 150, 200, 250, 300, 350, 400], "Rh in a cycle": [430, 0.5, 0.95, 80, 33, 24, 5.6], "Rh from the precursor alone, with no sink for its carbon": [370, 2.0, 1.9, 1.1, 0.099, 0, 0], "Rh from the precursor alone, if its residues can form solids, and its carbon graphite, with no barrier": [370, 0.21, 2.2, 9.6, 46, 61, 74], "atoms a nm² in a cycle with longer doses of Rh(MeCp)(chd)": {"125 °C, where a longer dose's amounts are still changing": {"times as long": [1, 10, 100], "Rh": [9.7, 2.7, 3.9]}, "325 °C": {"times as long": [1, 10, 100], "Rh": [28, 180, 650]}, "350 °C": {"times as long": [1, 10, 100], "Rh": [24, 140, 360]}, "375 °C": {"times as long": [1, 10, 100], "Rh": [18, 100, 200]}}, "still_changing_in_the_last_cycle": "100 to 175 °C", "C left in broken ligands by its first dose": [14, 14, 16, 16, 17, 18, 18]}, "RPBE": {"outcomes": {"50 to 150 °C": "no growth of Rh, with solid C favoured", "175 to 425 °C": "no growth of Rh", "450 to 650 °C": "unlimited growth"}, "°C": [100, 150, 200, 250, 300, 350, 400], "Rh in a cycle": [0.033, 0.034, 0.037, 0.1, 0.12, 0.13, 0.14], "Rh from the precursor alone, with no sink for its carbon": [0.033, 0.034, 0.037, 0.04, 0.047, 0.052, 0.059], "Rh from the precursor alone, if its residues can form solids, and its carbon graphite, with no barrier": [0.033, 0.034, 0.037, 0.04, 0.047, 0.052, 0.059], "C left in broken ligands by its first dose": [0.84, 0.68, 0.64, 0.62, 0.63, 0.64, 0.67], "at_400_°C_where_the_cycles_give_no_growth": {"left_on_each_nm2": {"O*": 4.9, "Rh*": 0.079}, "most_limiting_step": "Rh(MeCp)(chd)(g) → Rh(MeCp)(chd)*, in the dose and purge of Rh(MeCp)(chd). Its barrier on the bare face is 0.03 eV. Made ten times faster both ways, it raises the growth a few cycles later from 0.14 to 0.38, the most of 33 tried that pile up no residue. Over the last 20 of 200 more cycles the mean growth is 0.38 with that haste, and 0.14 without."}}, "rev-vdW-DF2, if every adsorbate crowds every other": {"50 to 175 °C": "unlimited growth, with solid C favoured", "200 to 325 °C": "self-limited growth, with solid C favoured", "350 °C": "unlimited growth, with solid C favoured", "375 to 600 °C": "self-limited growth, with solid C favoured", "625 °C": "growth; the deposit rises steeply with a longer dose of Rh(MeCp)(chd), to several layers", "650 °C": "self-limited growth"}}, "one_simulated_cycle": {"about": "Cycle 4 of rev-vdW-DF2's simulation at 325 °C, on each nm². Only the largest amounts are given.", "doses": [{"dose": "Rh(MeCp)(chd)", "gases_given_off_less_taken_up": {"H2(g)": 12, "Rh(MeCp)(chd)(g)": -8.7, "C6H6(g)": 7.5, "cyclo[C(CH2)CHCHCHCH](g)": 6.7, "H2O(g)": 5.4, "CO(g)": 1.4, "chd(g)": 0.068}, "left_after_its_purge": {"CCHCHCHC*": 3.1, "C*": 1.3, "C2*": 0.15}}, {"dose": "H2O", "gases_given_off_less_taken_up": {"H2(g)": 46, "H2O(g)": -41, "CO2(g)": 17, "CO(g)": 0.16}, "left_after_its_purge": {"O*": 6.8}}]}, "simulated_window_up_to_400_°C": {"rev-vdW-DF2": "250 to 275 and 350 to 400 °C", "r²SCAN+rVV10": "275 to 400 °C", "optB88-vdW": "400 °C", "RPBE": "none", "agreement": "The functionals disagree on whether there is one.", "rev-vdW-DF2, if every adsorbate crowds every other": "none", "what the precursor's own deposition leaves of each window if its carbon can also become graphite with no barrier": {"rev-vdW-DF2": "none", "r²SCAN+rVV10": "325 °C", "optB88-vdW": "none"}, "caveat": "Within rev-vdW-DF2's window, a long dose of the precursor by itself favours solid C. It might go on decomposing on that solid, which the model can't show, so a real window may end far lower.", "solids_within_a_cycle": "At 325 °C rev-vdW-DF2 favours solid C after Rh(MeCp)(chd), by 0.87 eV an atom. The model keeps such atoms on top, for another dose to remove, so a real film may be less pure, or that solid.", "self-limited growth, without the window's other conditions": {"rev-vdW-DF2": "50 to 125, 250 to 275 and 350 to 400 °C", "r²SCAN+rVV10": "275 to 400 °C", "optB88-vdW": "125 and 400 °C", "RPBE": "none"}}}